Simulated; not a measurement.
{"formula": "MnP4", "space_group": "Cc", "property": "point defect", "of": {"defect": "Se on P's site", "site": ["P", "4a", 0.1951, 0.2467, 0.4405]}, "method": {"name": "HSE06 supercell at one k-point, with the atoms held where r²SCAN left them after a search in PBEsol, and corrected for its size", "program": "VASP 6.6.1, with our DFT code for the band gap and the permittivities, and pydefect 0.10.1 for the correction", "known_error": "Twenty donors' levels were 0.13 eV from measured ones on average, but the eight deeper than 0.1 eV were 0.3 off and the worst 1.2."}, "notes": ["Only the nearest neighbours are listed, so longer bonds may be left out."], "caution": "Some of these results are doubtful; see the notes after them.", "structure": {"cell": {"a": 5.096, "b": 10.503, "c": 10.859, "beta": 93.82}, "sites": [["Mn", "4a", 0, 0.1, 0], ["Mn", "4a", 0.2184, 0.2278, 0.2217], ["P", "4a", 0.0186, 0.1156, 0.7875], ["P", "4a", 0.0303, 0.4183, 0.7624], ["P", "4a", 0.1873, 0.4498, 0.9573], ["P", "4a", 0.1951, 0.2467, 0.4405], ["P", "4a", 0.2885, 0.0555, 0.5215], ["P", "4a", 0.3033, 0.2533, 0.021], ["P", "4a", 0.4135, 0.1199, 0.7113], ["P", "4a", 0.425, 0.4276, 0.6966]], "relaxed_in": "r²SCAN", "starting_structure": "a calculated one from the Materials Project"}, "values": {"host_band_gap_eV": 1.72, "stable_charges": null, "transition_levels": [{"charges": "+1/0", "above_valence_band_eV": null, "below_conduction_band_eV": null}]}, "ground_state": {"method": "r²SCAN", "program": "our DFT code", "energy_above_hull_meV_per_atom": 0, "magnetic_order": "none"}, "notes_on_the_results": {"notes": ["Charges from +1 to −1 were calculated, in a supercell of 80 atoms whose images lie 10.2 Å apart. There, at one mean-value k-point, away from Γ, VASP relaxed twelve defect structures with PBEsol, and then, with r²SCAN, the best at each charge that the defect held. A relaxation stops, often at its first step in the second functional, once it is predicted to gain under 4 meV more in the first or 8 meV in the second, and that gain is counted. One that runs out of steps may have up to 50 meV left. The size correction (after Kumagai and Oba) uses a static permittivity of 20 to 23 by axis. Of three sites it is on the one that is lowest at a charge of +1, by 0.46 and 0.47 eV in PBEsol. Its other charges were started only there, and on another site its levels may differ. Of the eight sites that P has, only three were calculated.", "VASP then ran HSE06 on three of the defect's structures and on the perfect cell, with the atoms held. Those are the states that were stable in r²SCAN or might become so, and the hybrid hasn't tested any other charge. The valence-band top is the perfect cell's highest level, moved by r²SCAN's step from its k-point to the true top, and the gap of 1.7 eV is HSE06's by our DFT code.", "As the Fermi level rises through the gap, the defect's charge seems to go from +1 to 0. (+1/0) isn't settled, and came out 0.05 eV above the valence-band top and 1.67 eV below the conduction-band bottom. No negative state was found to be stable in the gap.", "Counting from the valence-band top, the study from r²SCAN's energies, in the same gap, has (+1/0) at 1.15 eV.", "At a charge of +1, it has 2 P at 2.34 Å and 2 Mn at 2.36 to 2.45 Å, where P had 2 P at 2.23 Å and 2 Mn at 2.30 to 2.39 Å. At a charge of 0, with one unpaired electron, it has 2 P at 2.33 Å and 2 Mn at 2.36 to 2.43 Å, where P had 2 P at 2.23 Å and 2 Mn at 2.30 to 2.39 Å.", "At a charge of 0, HSE06 leaves a force of 1.1 eV/Å, net of any in the perfect cell, on an atom, so that state might gain up to some tenths of an eV by relaxing.", "At a charge of 0 the host's own atoms have taken moments in the hybrid, which the runs without spin lack. That can make it far too stable, so these levels and energies can't be trusted. At a charge of −1 the extra electrons spread widely from each of the search's usual starting structures that settled in PBEsol, whose conduction band lies too low. So four distorted starting structures were relaxed again at a k-point where that band lies 0.09 eV higher. None gave a settled structure with those electrons localised in the gap. A DX centre isn't ruled out.", "Another form of this crystal is 1 meV per atom lower, so this one may be unstable to a distortion that this supercell can't hold.", "The remaining notes are on the crystal's structure and ground state.", "At its size, the gap in r²SCAN is typically 20 to 40% too narrow, by our tests, and can be under half the real one."]}, "run_times": {"this_property": ["Our DFT code, r²SCAN single point (20 atoms, 40 k-points): 15 s on 4 vCPUs (Intel Xeon 6975P-C).", "Our DFT code, HSE06 single point with band energies (20 atoms, 75 k-points, bands at 4 k-points): 14 min on 16 vCPUs (Intel Xeon).", "Our DFT code, r²SCAN single point with band energies (20 atoms, 75 k-points, bands at 4 k-points): 18 s on 4 vCPUs (Intel Xeon 6975P-C).", "Our DFT code, r²SCAN DFPT Γ-point phonons, permittivity and Born charges with their ground state (20 atoms, 144 k-points, further k-points of its own for the field's response): 8 s on one H100 GPU.", "pydefect, finite-size charge corrections, 14 runs: 2 to 5 s each on 4 vCPUs (AMD EPYC), summing to 42 s.", "Its runs, timed or not, include those on the perfect crystal, and the semilocal search for the defect's structures."]}}